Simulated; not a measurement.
{"formula": "Mg3HgTe4", "space_group": "P-43m", "property": "orbital make-up of the electronic states", "method": {"name": "r²SCAN+rVV10, with Löwdin's projections of the states", "program": "our DFT code", "known_error": "In our tests on 61 crystals, our DFT code and VASP agreed within 0.05 eV on a centre and 1 point on a share nine times in ten, but another choice of orbitals often changes a share by 10 to 60% of itself, and typically moves a centre by 0.1 eV, or by 0.3 for an early metal's d and 0.7 for a metal's p."}, "notes": ["Our DFT code projects the states on free atoms' orbitals, made orthogonal by Löwdin's method, and our own script averages over energy, so counts and shares are approximate.", "A shell's centre is the mean energy of the middle 80% of its filled states, over all its element's atoms, and its marks are the means around their 10% and 90% points. Its count includes its share of the bonds, so a formally empty shell has one too.", "Energies are from the valence-band top, and states are counted down to −17 eV. A shell may have gaps between its marks, so its centre is a mean and needn't be a level. Weight in a distant band can pull a mark far out, and the centre too.", "The shares of the highest filled and the lowest empty state are means over any states that are degenerate with them. Those within 0.3 eV can differ, since a flatter band nearby can outweigh that state.", "These states are calculated without spin–orbit coupling, which would split Hg 5d and Te 5p.", "The remaining notes are on the crystal's structure and ground state.", "The gap in r²SCAN+rVV10 is typically 20 to 30% too narrow, by our tests.", "With spin–orbit coupling a gap in r²SCAN+rVV10 is usually too narrow, so it needn't be nearer the real one than the gap without."], "caution": "Some of these results are doubtful; see the notes after them.", "values": {"filled_shells": {"Hg 5d": {"electrons_per_atom": 10.0, "centre_eV": -6.25, "lower_mark_eV": -6.3, "upper_mark_eV": -5.8}, "Te 5s": {"electrons_per_atom": 1.9, "centre_eV": -10.29, "lower_mark_eV": -10.6, "upper_mark_eV": -8.8}, "Te 5p": {"electrons_per_atom": 5.2, "centre_eV": -1.61, "lower_mark_eV": -3.5, "upper_mark_eV": -0.5}}, "shares_within_0.3_eV_of_the_valence_band_top_percent": {"Te 5p": 93, "Hg 5d": 3, "the rest": 3}, "shares_within_0.3_eV_of_the_conduction_band_bottom_percent": {"Te 5p": 34, "Te 5s": 9, "the rest": 57}, "shares_of_the_highest_filled_state_percent": {"Te 5p": 94, "Hg 5d": 3, "the rest": 3}, "shares_of_the_lowest_empty_state_percent": {"Te 5p": 26, "Te 5s": 14, "the rest": 59}}, "structure": {"cell": {"a": 6.46}, "sites": [["Mg", "3c", 0, 0.5, 0.5], ["Hg", "1a", 0, 0, 0], ["Te", "4e", 0.2538, 0.2538, 0.2538]], "relaxed_in": "r²SCAN+rVV10", "starting_structure": "a calculated one, made by putting other elements into a structure from the Materials Project or the Crystallography Open Database and relaxing it with the learned potential PET-OMat"}, "ground_state": {"method": "r²SCAN+rVV10", "program": "our DFT code", "energy_above_hull_meV_per_atom": 10, "magnetic_order": "none"}, "notes_on_the_results": {"notes": ["The rest of the states lies in shells that aren't named, such as most elements' outer s, or in no orbital, as between the atoms. At the conduction-band bottom it is so large that the named shells are a poor description. Most metals' empty p shells aren't projected on, so their neighbours' counts and shares take in part of that weight."]}, "run_times": {"this_property": ["Our DFT code, r²SCAN+rVV10 single point with density of states (8 atoms, 4×4×4 k-mesh, 9×9×9 k-mesh for the density of states): 18 s on 16 vCPUs (AMD EPYC)."]}}